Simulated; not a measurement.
{"subject": "Segregation of Ge to the coincidence interface of Mo(110) with β-Si3N4(0001)", "series": ["Guests at the coincidence interface of Mo(110) with β-Si3N4(0001), in which the guest changes", "Ge at the interfaces of Mo (bcc), in which the other material or the faces that meet changes"], "method": "Plane-wave PAW r²SCAN, at a cutoff of 510 eV, with no spin–orbit coupling, zero-point energy or entropy. The periodic cell has 202 sites and one guest for every 1.05 nm² of the interface, 7.7 Å from its images. Its size is fixed, and its second interface, whose atoms are held, is 13.0 Å away across the Mo. The learned potential PET-MAD proposed forms at the interface from 45 starts. r²SCAN relaxed 7 of those forms, mostly the likeliest to be lowest. The perfect crystal, in a cell of 128 sites, was searched likewise. The starts had the guest both on sites and in holes, and an atom that it replaces goes to the perfect crystal. A guest beside a vacancy wasn't tried, and a large one may lie lower there. Nor was it tried on the sites of the Si3N4 or inside that, where it may lie lower. Relaxations ran to 0.015 eV/Å, looser than the program's default, on 3 k-points with a Gaussian smearing of 0.25 eV. Each energy is a single point on 24 k-points, at a smearing of 0.15 eV, with a search for lower electronic states, extrapolated to no smearing. In those the program solves a few k-points and interpolates to the rest, which isn't its default, and the search's trials take a coarser mesh. The other cells' meshes are about as dense. The other methods are such single points on r²SCAN's lowest structures, scaled to their own volume of Mo: PBEsol (480 eV, lengths × 0.9932) and RPBE (480 eV, lengths × 1.008). Neighbours are an element's atoms up to 1.25 times as far as its nearest. A segregation energy is a form's energy less that of the guest's lowest form in the perfect crystal, so a negative one means that the interface binds it. Whether the guest would dissolve or precipitate isn't tested.", "known_errors": "In our tests on 6 cases at interfaces, twice the area moved the lowest segregation energy by 0.04 eV on average (8% of the mean size, and at most 0.11 eV), and the change in the work of separation by 0.07 eV on average (8% of the mean size, and at most 0.18 eV). Harder searches on other potentials found a form over 0.05 eV lower, in the bulk or at the interface, in none of 20 random cases, and on the faces in 4 of 20. None of those tests had a compound wire or SiO2. ", "lab_check": "Too few measurements could be compared to pass or fail our segregation energies at interfaces. Against the only one, a loosely measured enthalpy at Al's interface with Al₂O₃, r²SCAN bound the guest too weakly, by 57% of the measured size.", "clean_interface": {"method": "r²SCAN", "surface_cells_of_wire_and_partner": [15, 2], "angle_between_their_shortest_lattice_vectors_deg": 19.5, "wire_strain_percent": 0, "partner_principal_strains_percent": [3.6, 1.5], "wire_thickness_A": 13.0, "partner_thickness_A": 12.1, "wire_atoms_in_a_full_layer": 15, "wire_atoms_added_at_the_interface": 0, "wires_outer_layers": [{"atoms": 15, "spacing_from_the_partners_first_layer_A": 1.93}], "pairs_across_the_interface": {"Mo-N": {"shortest_A": 2.11, "within_2.7_A": {"pairs_per_nm2": 15.2, "mean_A": 2.3}}, "Mo-Si": {"shortest_A": 2.39, "within_3.18_A": {"pairs_per_nm2": 18.0, "mean_A": 2.68}}}, "work_of_separation_J_m2": 3.3, "parted_face": "The faces keep the interface's own arrangement or number of atoms, so they aren't both perfect.", "work_of_adhesion_against_a_perfect_face_J_m2": 3.16, "work_of_parting_one_layer_within_the_wire_J_m2": 5.85, "found_by": "learned potentials' searches over translations and the number of the wire's atoms, with the lowest forms relaxed in r²SCAN. The orientation and termination were chosen, and the interface was kept sharp."}, "in_the_perfect_crystal": [{"form": "in place of Mo", "r²SCAN": {"site_without_the_guest": {"neighbours": "14 Mo at a mean 2.91 Å", "Voronoi_volume_A3": 15.6}, "guest_to_neighbours_A": {"Mo": [2.75, 2.75, 2.75, 2.75, 2.76, 2.76, 2.76, 2.76, 3.12, 3.12, 3.12, 3.12, 3.12, 3.12]}, "guest_Voronoi_volume_A3": 15.9, "largest_move_of_the_host_A": 0.03, "guest_Bader_charge_e": -0.57}}], "at_the_interface": [{"form": "in place of Mo, 0.9 Å from the plane (the roomiest site)", "such_places_per_nm2": 0.95, "r²SCAN": {"site_without_the_guest": {"neighbours": "9 Mo at a mean 2.86 Å, 1 N at a mean 2.64 Å and 4 Si at a mean 3.57 Å", "Voronoi_volume_A3": 16.9}, "guest_to_neighbours_A": {"Mo": [2.61, 2.66, 2.69, 2.73, 2.73, 2.74, 2.99, 3.1, 3.11, 3.22], "N": [3.13, 3.46, 3.56, 3.86], "Si": [3.46, 3.81, 3.89, 4.13, 4.13]}, "guest_Voronoi_volume_A3": 17.7, "largest_move_of_the_host_A": 0.31, "guest_Bader_charge_e": -0.45, "segregation_energy_eV": -0.98}}, {"form": "in place of Mo, 1.2 Å from the plane", "such_places_per_nm2": 0.95, "r²SCAN": {"site_without_the_guest": {"neighbours": "1 Si at a mean 2.48 Å, 9 Mo at a mean 2.79 Å and 5 N at a mean 3.40 Å", "Voronoi_volume_A3": 15.3}, "guest_to_neighbours_A": {"Si": [2.44], "Mo": [2.63, 2.64, 2.67, 2.76, 2.77, 2.8, 2.97, 3.05, 3.1, 3.23], "N": [3.09, 3.18, 3.39, 3.42, 3.52]}, "guest_Voronoi_volume_A3": 15.8, "largest_move_of_the_host_A": 0.14, "guest_Bader_charge_e": -0.7, "segregation_energy_eV": -0.65}}, {"form": "in place of Mo, 1.1 Å from the plane", "such_places_per_nm2": 0.95, "r²SCAN": {"site_without_the_guest": {"neighbours": "1 Si at a mean 2.39 Å, 1 N at a mean 2.48 Å and 10 Mo at a mean 2.86 Å", "Voronoi_volume_A3": 15.3}, "guest_to_neighbours_A": {"Si": [2.44], "Mo": [2.56, 2.62, 2.68, 2.76, 2.78, 2.85, 2.87, 2.99, 3.05], "N": [2.88]}, "guest_Voronoi_volume_A3": 15.8, "largest_move_of_the_host_A": 0.26, "guest_Bader_charge_e": -0.57, "segregation_energy_eV": -0.61}}, {"form": "in place of Mo, 0.9 Å from the plane", "such_places_per_nm2": 0.95, "r²SCAN": {"site_without_the_guest": {"neighbours": "1 N at a mean 2.41 Å, 10 Mo at a mean 2.90 Å and 1 Si at a mean 2.70 Å", "Voronoi_volume_A3": 15.9}, "guest_to_neighbours_A": {"Mo": [2.61, 2.68, 2.71, 2.72, 2.76, 2.77, 2.93, 2.96, 3.08, 3.25], "Si": [2.9], "N": [3.0, 3.37, 3.53]}, "guest_Voronoi_volume_A3": 16.6, "largest_move_of_the_host_A": 0.38, "guest_Bader_charge_e": -0.47, "segregation_energy_eV": -0.32}}, {"form": "in place of Mo, 0.8 Å from the plane", "such_places_per_nm2": 0.95, "r²SCAN": {"site_without_the_guest": {"neighbours": "1 N at a mean 2.12 Å and 10 Mo at a mean 2.93 Å", "Voronoi_volume_A3": 15.9}, "guest_off_that_site_A": 0.38, "guest_to_neighbours_A": {"Mo": [2.63, 2.63, 2.66, 2.7, 2.73, 2.77, 2.98, 2.99, 3.05, 3.15], "N": [2.8, 3.3, 3.42], "Si": [3.58, 3.61, 3.98, 4.15, 4.2]}, "guest_Voronoi_volume_A3": 16.6, "largest_move_of_the_host_A": 0.36, "guest_Bader_charge_e": -0.44, "segregation_energy_eV": -0.3}}, {"form": "in place of Mo, 3.2 Å from the plane", "such_places_per_nm2": 0.95, "r²SCAN": {"site_without_the_guest": {"neighbours": "14 Mo at a mean 2.89 Å", "Voronoi_volume_A3": 15.5}, "guest_to_neighbours_A": {"Mo": [2.7, 2.71, 2.71, 2.73, 2.75, 2.79, 2.82, 2.83, 2.95, 3.03, 3.09, 3.09, 3.11, 3.12]}, "guest_Voronoi_volume_A3": 15.6, "largest_move_of_the_host_A": 0.07, "guest_Bader_charge_e": -0.57, "segregation_energy_eV": -0.05}}, {"form": "in place of Mo, 0.8 Å from the plane (the tightest site)", "such_places_per_nm2": 0.95, "r²SCAN": {"site_without_the_guest": {"neighbours": "2 N at a mean 2.15 Å, 2 Si at a mean 2.77 Å and 9 Mo at a mean 2.90 Å", "Voronoi_volume_A3": 13.9}, "guest_off_that_site_A": 0.38, "guest_to_neighbours_A": {"N": [2.11], "Mo": [2.63, 2.66, 2.67, 2.71, 2.78, 2.79, 3.02, 3.04, 3.04], "Si": [2.65, 3.16]}, "guest_Voronoi_volume_A3": 14.5, "largest_move_of_the_host_A": 0.58, "guest_Bader_charge_e": -0.05, "segregation_energy_eV": 0.83}}], "lowest_form": {"segregation_energy_eV": {"r²SCAN": -0.98, "PBEsol": -0.82, "RPBE": -0.97}, "agreement": "The methods agree on the sign. In r²SCAN, PBEsol and RPBE the interface binds the guest. They span 0.16 eV, or 16% of the largest."}, "cohesion": {"method": "The cell is parted between its two materials by 13 Å of vacuum, with a dipole correction, and relaxed. The change in the work of separation is the guest's energy on the faces less that in its lowest form at the interface (Rice and Wang's measure), so a positive one strengthens it and a negative one embrittles it. This is ideal brittle parting, with no plasticity, and it matters only as far as the guest gathers there. r²SCAN relaxed 5 of the potential's forms on the faces. The two materials stay joined at the cell's second interface.", "lab_check": "This sort missed its lab check, of the sign of a guest's effect on adhesion. With the guest in the lowest form that counted on either face, r²SCAN (in some cases r²SCAN+rVV10) had the right sign in 12 of 13 cases where it lowers a measured adhesion, and in 6 of 11 where it raises one (3 of 11 before we found values on oxides' faces unsound, and stopped counting them). With the guest kept on the wire's face those were 9 of 13 and 9 of 11. Most of the measurements are loose, and a bare face can be far more reactive than a real one.", "doubts": ["Some of these results are doubtful; see the notes after them."], "with_the_guest_on_the_face_of_the_wire": {"form": "in place of Mo, 0.2 Å beyond the outermost plane of the face of Mo", "r²SCAN": {"site_without_the_guest": {"neighbours": "10 Mo at a mean 2.87 Å"}, "guest_to_neighbours_A": {"Mo": [2.75, 2.76, 2.76, 2.76, 2.84, 2.84, 3.1, 3.1, 3.19, 3.2]}, "largest_move_of_the_host_A": 0.45, "guest_Bader_charge_e": -0.6, "change_in_work_function_eV": -0.02, "segregation_energy_eV": -1.79}}, "with_the_guest_on_the_face_of_the_other_material": {"form": "added, 0.8 Å beyond the outermost plane of the face of Si3N4", "r²SCAN": {"guest_to_neighbours_A": {"N": [1.92]}, "largest_move_of_the_host_A": 0.57, "guest_Bader_charge_e": 0.77, "change_in_work_function_eV": -0.53}}, "notes_on_the_results": {"doubts": ["So its faces are metastable, and the value of a guest that disturbs them is unsure by up to about 0.9 eV.", "The bare Si3N4 is rough and soft. "]}}, "structure": {"about": "The lowest form at the interface, relaxed in r²SCAN, in Å, from the guest outwards. The interface is normal to z.", "cell": [[0.0, 7.718, 0.0], [-13.643, 0.0, 0.0], [-1.589, -1.195, 25.086]], "atoms": "Ge 0.00 0.00 0.00; Mo -2.60 0.08 0.00; Mo -0.93 -1.26 -2.14; Mo 2.68 -0.02 0.19; Mo 0.92 1.36 -2.18; Mo 0.86 -2.59 0.12; Mo -0.92 2.58 -0.07; Mo 1.78 -1.20 -2.09; Mo -1.81 -2.52 0.14; Mo -1.82 1.34 -2.14; N 2.23 0.10 2.19; Mo 1.82 2.65 0.00; N -2.55 0.16 2.33; Si 0.14 2.73 2.11; N -0.22 -0.91 3.44; Si -1.32 0.43 3.55; N -0.40 -3.29 1.98; Si 1.54 -0.74 3.50; N -0.37 1.89 3.55; N 1.92 2.84 2.23; Si 3.15 1.54 2.18; Si -3.20 -1.48 2.16; Mo -0.01 0.08 -4.35; Mo -3.68 -1.19 -2.06; Si -0.90 -2.52 3.47; Mo 3.63 -2.45 0.06; Mo 3.63 1.36 -2.08; Mo -3.59 2.69 0.09; Mo -0.02 3.95 -2.14; Si -3.87 1.26 2.02; Si 2.57 -3.24 2.17; N 2.18 -2.36 3.60; N -2.65 -2.34 3.56; Mo 0.91 -2.50 -4.34; Mo -2.78 -3.73 -2.09; Mo 2.73 0.08 -4.33; Mo 4.51 -1.17 -2.12; Mo -2.76 0.09 -4.32; Mo -0.93 2.67 -4.35; Mo -4.59 1.39 -2.02; Mo 2.73 3.95 -2.09; Mo -4.64 -2.59 0.30; Mo -1.84 -2.48 -4.33; Mo 4.56 2.76 0.20; N 2.02 0.08 4.98; Mo 5.39 0.18 0.23; Mo 1.82 2.67 -4.33; N -4.90 -1.21 1.93; Mo -5.43 0.14 0.23; N -2.32 0.48 5.00; Si 0.25 2.71 4.97; N 4.14 1.51 3.60; N 4.31 -3.51 2.02; N -4.56 1.60 3.55; N -0.47 -3.40 4.92; Si 3.08 1.48 5.00; N 2.01 2.88 4.97; Mo 3.64 -2.47 -4.31; Mo -3.65 2.67 -4.30; N -4.88 3.54 1.69; Si -4.08 0.65 4.94; N -0.28 -0.95 6.38; Si 2.72 -3.23 4.99; Si -1.33 0.47 6.42; Si -3.75 -2.37 4.90; Si 1.48 -0.77 6.40; N -0.27 1.88 6.42; Mo -0.92 -1.21 -6.56; Mo -4.57 -2.47 -4.30; Mo 0.91 1.38 -6.55; N 6.43 0.35 2.06; Mo 6.31 -2.44 -0.04; Mo 6.32 1.37 -1.98; Mo 4.55 2.67 -4.28; Mo -6.38 -1.18 -2.03; N -4.81 -0.95 4.85; Mo 1.82 -1.20 -6.55; Si -1.00 -2.56 6.35; Si 5.88 1.27 3.44; Mo -5.47 0.11 -4.27; Mo 5.47 0.10 -4.28; Mo -1.82 1.38 -6.56; Mo -6.37 2.79 0.35; Mo 5.43 3.91 -2.11; Mo -5.48 3.93 -2.05; Si -5.36 3.14 3.37; Si -6.65 -1.32 2.07; N 2.24 -2.36 6.43; Si 5.40 -3.44 3.40; N -2.78 -2.42 6.36; N 4.48 -3.40 4.92; Mo -3.64 -1.17 -6.53; Mo 3.64 1.39 -6.51; Mo 0.00 3.95 -6.54; N 6.48 -2.06 3.55; N 4.07 1.45 6.43; N -4.85 -3.75 4.84; N 6.53 2.91 3.26; N -4.59 1.50 6.38; N 6.35 0.45 4.91; Mo 4.56 -1.19 -6.52; Mo 6.37 -2.47 -4.30; Mo -4.55 1.40 -6.53; N 2.00 0.07 7.84; Mo -6.37 2.68 -4.29; Mo 2.73 3.96 -6.56; Mo -2.74 3.96 -6.56; N -2.33 0.51 7.84; Si -6.58 -1.17 4.93; Si 0.26 2.73 7.86; N -0.50 -3.40 7.79; Si 3.06 1.48 7.87; N 2.02 2.90 7.89; Si 5.83 1.29 6.36; Mo 0.00 0.05 -8.76; Si -5.34 3.09 6.31; Si -4.11 0.64 7.84; Si 2.74 -3.21 7.86; Si -3.77 -2.39 7.79; Si 5.49 -3.40 6.34; Mo 2.77 0.06 -8.69; Mo -6.36 -1.17 -6.52; Mo 6.36 1.39 -6.51; N -4.81 -0.97 7.81; Mo -0.90 2.66 -8.80; Mo -2.74 0.12 -8.84; Mo 0.93 -2.50 -8.86; Mo -1.82 -2.47 -8.74; Mo 1.83 2.69 -8.75; N -0.29 -0.91 9.29; Si -1.33 0.51 9.27; Mo -5.46 3.97 -6.52; Mo 5.47 3.97 -6.54; Si 1.49 -0.76 9.27; N -0.27 1.91 9.31; Si -1.01 -2.52 9.20; N 4.50 -3.38 7.79; N -7.09 -1.99 6.37; N 2.23 -2.36 9.30; Mo -3.64 2.68 -8.76; Mo 3.67 -2.46 -8.83; N -4.83 -3.81 7.77; N -2.77 -2.39 9.21; N -7.10 2.90 6.30; N 6.31 0.42 7.80; Mo -4.54 -2.41 -8.78; Mo 4.58 2.75 -8.72; N 4.06 1.47 9.31; Si -6.57 -1.17 7.82; Mo 5.49 0.11 -8.71; Mo -5.45 0.15 -8.75; N -4.62 1.46 9.30; N 2.03 0.11 10.67; Mo 0.86 1.20 -10.76; N -2.37 0.56 10.69; Si 5.82 1.26 9.24; Si -5.35 3.06 9.21; Mo 6.38 -2.42 -8.76; Si 0.24 2.78 10.76; N -0.44 -3.35 10.60; Mo -1.04 -1.28 -11.04; Mo -1.80 1.48 -11.01; Mo 1.94 -1.16 -11.03; Si 5.49 -3.42 9.23; Si 3.10 1.49 10.80; Mo 3.66 1.41 -10.70; N 2.01 2.89 10.90; Si 2.69 -3.20 10.78; Si -3.74 -2.39 10.68; Si -4.14 0.62 10.79; Mo 7.27 2.70 -8.76; Mo -3.71 -1.20 -11.04; Mo 0.05 3.99 -11.01; N -7.07 -2.03 9.26; N -4.81 -1.00 10.78; Mo -2.65 3.93 -10.89; N -7.11 2.88 9.24; Mo -4.52 1.51 -11.03; N 4.45 -3.39 10.66; Mo 2.67 3.74 -11.14; Mo 4.66 -1.20 -11.07; N -0.25 -0.82 12.16; Si -1.40 0.64 12.11; N -4.78 -3.82 10.63; Si 1.55 -0.64 12.15; Si -0.96 -2.48 11.99; N -0.40 2.08 12.20; N -2.66 -2.33 11.99; N 2.09 -2.31 12.15; Si -6.57 -1.23 10.75; Mo 6.34 1.48 -10.95; Mo -5.51 4.04 -10.83; N -7.31 0.35 10.63; Mo 5.41 3.95 -11.06; N 4.18 1.49 12.19; Mo 7.29 -0.95 -10.97; N -4.66 1.39 12.31; Si 5.91 1.20 12.07; Si -5.34 3.12 12.08; Si 5.47 -3.51 12.06; N -7.00 -2.18 12.14; N -7.07 2.83 12.00"}, "run_times": ["relaxations with the learned potential PET-MAD, which propose the guest's sites, 3 runs (128 to 202 atoms): 70 to 357 s each on 16 vCPUs (AMD EPYC, Intel Xeon).", "r²SCAN relaxation, 14 runs (128 to 202 atoms): 151 to 1,181 s each on 8 vCPUs (AMD EPYC, AMD EPYC 9755, Intel Xeon).", "r²SCAN single point, with a search for lower electronic states, in the DFT code, 2 runs (128 to 202 atoms): 35 to 65 s each on one H200.", "r²SCAN single point, with a search for lower electronic states, in the DFT code, 8 runs (128 to 202 atoms): 462 to 1,377 s each on 16 vCPUs (AMD EPYC, Intel Xeon, Intel Xeon 6975P-C).", "PBEsol stresses of the perfect crystal, for its lattice, in the DFT code (1 atoms): 5 s on 16 vCPUs (AMD EPYC).", "PBEsol single point, with a search for lower electronic states, in the DFT code, 3 runs (128 to 202 atoms): 269 to 1,270 s each on 16 vCPUs (AMD EPYC, Intel Xeon).", "RPBE stresses of the perfect crystal, for its lattice, in the DFT code (1 atoms): 4 s on 16 vCPUs (AMD EPYC).", "RPBE single point, with a search for lower electronic states, in the DFT code, 3 runs (128 to 202 atoms): 164 to 610 s each on 16 vCPUs (AMD EPYC, Intel Xeon).", "r²SCAN single point, with a search for lower electronic states, in the DFT code, 2 runs (202 to 203 atoms): 48 to 75 s each on one H100.", "PBEsol single point, with a search for lower electronic states, in the DFT code, 4 runs (202 to 203 atoms): 24 to 33 s each on one H100.", "RPBE single point, with a search for lower electronic states, in the DFT code, 2 runs (202 atoms): 27 to 33 s each on one H200.", "r²SCAN relaxation (202 atoms): 18 s on one H200.", "r²SCAN relaxation, 5 runs (202 to 203 atoms): 313 to 1,508 s each on 16 vCPUs (AMD EPYC, Intel Xeon).", "r²SCAN relaxation, 2 runs (202 to 203 atoms): 29 to 36 s each on one H100.", "r²SCAN single point, with a search for lower electronic states, in the DFT code (202 atoms): 2,260 s on 32 vCPUs (Intel Xeon).", "RPBE single point, with a search for lower electronic states, in the DFT code, 2 runs (202 to 203 atoms): 34 to 42 s each on one H100."]}